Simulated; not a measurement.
{"formula": "CoInTeO6", "space_group": "P312", "property": "second-order optical susceptibility", "method": {"name": "r²SCAN perturbation theory to third order, for the electrons at low frequency with the ions held, on the structure from r²SCAN+U (U = 2.3 eV on Co)", "program": "The DFT code, with our own scripts for the figures over directions", "known_error": "In our tests on 17 crystals with gaps over 1.5 eV in r²SCAN, a main entry was typically 15% from the one measured with infrared light and at worst 3 times it, in NaNO₂, and small entries were far rougher."}, "notes": ["The response has local fields but no excitons, and keeps r²SCAN's own gap, which is about 1.7 eV on its k-mesh, though a mesh can miss the band edges.", "d is half of χ⁽²⁾, in Voigt's notation with x along a and z along c. Symmetry, and Kleinman's at low frequency, gives the entries that aren't listed, and all change sign in the inverted crystal.", "A powder's d is Kurtz and Perry's root mean square over orientations, which ignores phase matching. The largest d is a size, without its sign.", "A direction in square brackets is a lattice vector's.", "The values leave out spin–orbit coupling.", "The remaining notes are on the crystal's structure and ground state.", "In a compound of low-spin Fe, Co or Ni without moments, the gap in r²SCAN+U can be too wide as well as too narrow."], "values": {"powder_d_pm_per_V": 4.36, "largest_d_with_pump_and_harmonic_polarised_alike_pm_per_V": 6.32, "light_polarised_for_that_d": "along [1 −1 0]", "d_pm_per_V": {"d22": -6.32}, "refractive_indices_for_light_polarised": {"across c": 2.32, "along c": 2.042}, "miller_ratio_pm_per_V": 0.069}, "structure": {"cell": {"a": 4.982, "c": 4.623}, "sites": [["Co", "1a", 0, 0, 0], ["In", "1d", "1/3", "2/3", 0.5], ["Te", "1e", "2/3", "1/3", 0], ["O", "6l", 0.3301, 0.0239, 0.7729]], "relaxed_in": "r²SCAN+U (U = 2.3 eV on Co)", "starting_structure": "a guess, made by putting other elements into another crystal's structure, and relaxing or resizing it with learned potentials"}, "ground_state": {"method": "r²SCAN+U", "program": "dft", "energy_above_hull_meV_per_atom": 0, "magnetic_order": "none"}, "notes_on_the_results": {"notes": ["Miller's ratio is the powder's d over the cube of the mean linear susceptibility. The run bounds its own numerical error at 0.03 pm/V in an entry of d.", "The third order and the refractive indices are calculated without the U, so their gap is usually narrower than the ground state's, and the electrons' response may be too large. With the U the electrons' mean linear susceptibility is 3.72, against 3.98 without it, which by Miller's rule would multiply χ⁽²⁾ by about 0.82. The tests that give the known error had no crystal that needs a U."]}, "run_times": {"this_property": ["r²SCAN DFPT Raman tensors and χ⁽²⁾ with their ground state (9 atoms, 5×5×5 k-mesh, further k-points of its own for the field's response): 40 s on 16 vCPUs (AMD EPYC)."]}}